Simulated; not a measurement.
{"formula": "CsRb2PtO4", "space_group": "Immm", "property": "altermagnetism and spin splitting", "method": {"name": "r²SCAN", "program": "dft", "known_error": "Its classing of a given order agreed with a second analysis for all 137 antiferromagnets in our tests, so it is as sure as the calculated order and structure."}, "notes": ["The values leave out spin–orbit coupling.", "The remaining notes are on the crystal's structure and ground state.", "With spin–orbit coupling a gap in r²SCAN is usually too narrow, so it needn't be nearer the real one than the gap without.", "The magnetic orders were compared without spin–orbit coupling, which is strong on Pt, and can change which is lowest.", "r²SCAN can choose the wrong magnetic order, or give one to a crystal that really has none."], "caution": "The crystal's structure or ground state is in some doubt; see the notes after the results.", "values": {"is_altermagnet": false, "largest_spin_moment_within_a_sphere_μB": 0.86}, "structure": {"cell": {"a": 4.206, "b": 6.573, "c": 12.469}, "sites": [["Cs", "2a", 0, 0, 0], ["Rb", "4j", 0.5, 0, 0.2734], ["Pt", "2c", 0.5, 0.5, 0], ["O", "8l", 0, 0.2023, 0.3925]], "relaxed_in": "r²SCAN", "starting_structure": "a calculated one from the Alexandria database"}, "ground_state": {"method": "r²SCAN", "program": "dft", "energy_above_hull_meV_per_atom": 0, "magnetic_order": "antiferromagnetic"}, "notes_on_the_results": {"notes": ["In the calculated order, spins are opposed in all of the Pt–Pt pairs at 4.21 Å. The real crystal's pattern can be another.", "It isn't an altermagnet, since a translation takes one spin's atoms to the other's, which makes the two spins' bands the same at every k-point. None of the orders that were searched is one.", "The remaining notes are on the crystal's structure and ground state.", "Without a U, the gap in r²SCAN of a compound with moments on an open d shell can be several times too narrow."]}}